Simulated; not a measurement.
{"formula": "Ca3V2O8", "space_group": "R-3m", "property": "band gap", "method": {"name": "HSE06, without phonons or spin–orbit coupling, but for the values that name the coupling", "program": "dft"}, "notes": ["Coordinates of k are in the reciprocal axes of the conventional cell."], "values": {"band_gap_eV": 5.04, "gap_type": "indirect", "valence_top_at": "Γ", "conduction_bottom_at": "zone-boundary point k = (0.5, 0, 0.5)", "least_direct_gap_eV": 5.28, "least_direct_gap_at": "zone-boundary point k = (0, 0, 1.5)", "band_gap_with_spin_orbit_eV": 5.04}, "measured": ["Measured on Ca3V2O8 (R3c): band gap 3.55 eV (powder, UV-vis diffuse reflectance).", "Measured on Ca3(VO4)2 (R3c): optical gap 3.5 eV (fundamental absorption boundary, optical absorption).", "Measured on Ca3V2O8 (R3c): optical gap 3.55 eV (powder, UV-vis diffuse reflectance onset)."], "structure": {"cell": {"a": 5.523, "c": 18.821}, "sites": [["Ca", "3a", 0, 0, 0], ["Ca", "6c", 0, 0, 0.1962], ["V", "6c", 0, 0, 0.4038], ["O", "6c", 0, 0, 0.3145], ["O", "18h", 0.1642, 0.8358, 0.1005]], "relaxed_in": "r²SCAN", "starting_structure": "a calculated one from the Materials Project"}, "ground_state": {"method": "r²SCAN", "program": "dft", "energy_above_hull_meV_per_atom": 2, "band_gap_eV": 3.87, "magnetic_order": "none"}, "notes_on_the_results": {"notes": ["Spin–orbit coupling doesn't change the gap in r²SCAN on this structure, and so is taken not to change HSE06's."], "on_the_method": {"known_error": "In our tests on 35 oxides of early transition metals to which it gave over 4 eV, HSE06's gap was always wider than the measured one, mostly an edge of absorption, by 1.0 eV on average."}}, "run_times": {"this_property": ["HSE06 single point with band energies (13 atoms, 36 k-points, bands at 3 k-points): 12 s on 16 vCPUs (AMD EPYC).", "r²SCAN+SOC single point with band energies (13 atoms, 4×4×4 k-mesh, with a search for the band edges over many further k-points): 7 s on 16 vCPUs (AMD EPYC).", "Together these used 5.1 vCPU-minutes.", "Of these, the runs added for a study of the band edges with spin–orbit coupling (methods run: r²SCAN+SOC) used 1.9 vCPU-minutes.", "A calculation may also rest on runs that weren't added for it."]}}